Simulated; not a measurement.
{"formula": "InAs", "space_group": "F-43m", "property": "point defect", "of": {"defect": "Rh on In's site"}, "method": {"name": "HSE06 supercell at one k-point, with the atoms relaxed from where r²SCAN+rVV10 left them after a search in PBEsol, and corrected for its size", "program": "VASP 6.6.1, with our DFT code for the band gap and the permittivities, and pydefect 0.10.1 for the correction", "known_error": "Twelve levels of V to Ni in five semiconductors, none an oxide or halide, lay 0.2 eV too near the valence band on average and up to 0.75; those tests had no relaxation in the hybrid and no 4d or 5d guest. This method failed a later check on impurities of many sorts, though it would have passed without the cases in Ge. It missed 11 of 52 measured levels, and we allowed at most a fifth. With each missed one put at a band edge, it was off by 17% of the gap on average, and a guess of mid-gap by 24%. That leaves out 54 more, which it hadn't settled or hadn't been run for. Of the 33 in hosts other than Ge it missed 2, and was off by 9%, against that guess's 24%."}, "notes": ["Charges from +2 to −4 were calculated, in a supercell of 54 atoms whose images lie 12.9 Å apart. There, at one mean-value k-point, away from Γ, VASP relaxed 26 defect structures with PBEsol, and then, with r²SCAN+rVV10, the best at each charge that the defect held. A relaxation stops, often at its first step in the second functional, once it is predicted to gain under 4 meV more in the first or 8 meV in the second, and that gain is counted. One that runs out of steps may have up to 50 meV left. The size correction (after Kumagai and Oba) uses a static permittivity of 14.9, from our DFT code's perturbation theory with r²SCAN. That functional gives this crystal a direct gap of only 0.15 eV, so the permittivity is a rough one, from a coarse k-mesh that avoids the points of high symmetry.", "Each charge's spin was chosen at a k-point that splits degenerate levels, and in PBEsol unless another came close there, so a higher one may be the true one. An electron that might trap itself beside it wasn't sought. Only the nearest neighbours are listed, so longer bonds may be left out."], "caution": "Some of these results are doubtful; see the notes after them.", "structure": {"cell": {"a": 6.082}, "sites": [["In", "4a", 0, 0, 0], ["As", "4c", 0.25, 0.25, 0.25]], "relaxed_in": "r²SCAN+rVV10", "starting_structure": "a measured one from the Crystallography Open Database"}, "values": {}, "ground_state": {"method": "r²SCAN+rVV10", "program": "our DFT code", "energy_above_hull_meV_per_atom": 0, "magnetic_order": "none"}, "notes_on_the_results": {"notes": ["The defect's levels aren't settled, since not every starting structure settled in the search for a distortion that traps a hole there. What follows is what came out all the same, and none of it is settled.", "VASP then relaxed the perfect cell and seven of the defect's structures in HSE06, on the same lattice but without dispersion forces. The perfect cell's atoms hardly moved. The valence-band top is the perfect cell's highest level, moved by r²SCAN's step from its k-point to the true top, and the gap of 0.4 eV is HSE06's by our DFT code.", "As the Fermi level rises through the gap, the defect's charge goes from +1 to 0. (+1/0) lies 0.21 eV above the valence-band top and 0.22 eV below the conduction-band bottom.", "Counting from the valence-band top, the study from r²SCAN+rVV10's energies, in the same gap, has (+1/0) at 0.20 eV.", "At a charge of 0, it has 4 As at 2.40 Å, where In had 4 As at 2.63 Å. At a charge of +1, with one unpaired electron and 62% of the atoms' spin on one Rh, it has 4 As at 2.41 Å, where In had 4 As at 2.63 Å.", "The defect's own relaxation in HSE06 gained 0.00 eV at +2, 0.01 eV at +1, 0.01 eV at 0, 0.01 eV at −1, 0.02 eV at −2, 0.01 eV at −3 and 0.01 eV at −4.", "At a charge of +1 the defect can capture an electron from the conduction-band bottom, which frees 0.22 eV. Its luminescence isn't settled, since its levels aren't, so these numbers are only for information. The atoms then move, by 4.2 amu^½ Å in mass-weighted distance, and give 0.22 eV to phonons, which is more than that, so it gives off no light. Of that relaxation, 0.02 eV is the correction for the cell's size, mostly for the ions' polarisation beyond it. The motion and its forces are only those within the cell. By the forces that set off that motion, the phonons' mean energy is 15 meV, and so the Huang–Rhys factor is 15. The two states' parabolas cross 0.00 eV up, which is the classical barrier to capture without light. Any error in HSE06's gap passes into these energies.", "Where Rh has a partly filled d or f shell, its levels are less sure, since its starting structures and spins come from semilocal functionals, and a hybrid too can misplace such a shell. Not every starting structure settled in the search for a distortion that traps a hole at a charge of 0, so a lower state at a charge of +1 may have been missed.", "No functional gave this defect settled charges or levels, so there are none to compare.", "Across a series of dopants on In's site in this crystal, r²SCAN+rVV10 and HSE06 only partly agree on the trend of the levels that both give as values. Among 14 dopants, 27 pairs of those levels have the same charges and lie at least 5% of the gap apart in some functional, and both put 20 of these pairs in the same order. That leaves out any level that one of them doesn't settle, on which they may agree less. On whether a dopant can turn positive, negative, both or neither anywhere in the gap, they agree for 20 of the 21 whose stable charges both give. DD-RSH-CAM has too few of those levels to be compared.", "The remaining notes are on the crystal's structure and ground state.", "In r²SCAN+rVV10, a gap as narrow as this crystal's is often half the real one, or less."]}, "run_times": {"this_property": ["Our DFT code, r²SCAN single point, 2 runs (2 atoms): 2 s (6×6×6 k-mesh) and 6 s (9×9×9 k-mesh) on 4 vCPUs (AMD EPYC 9R45).", "Our DFT code, r²SCAN single point with band energies, 4 runs (2 atoms, 7×7×7 k-mesh): from 3 s (bands at 2 k-points) to 5 s (bands at 4 k-points) on 4 vCPUs, summing to 16 s.", "Our DFT code, HSE06 single point with band energies, 2 runs (2 atoms, 7×7×7 k-mesh): 5 s (bands at 1 k-point) and 17 s (bands at 2 k-points) on 16 vCPUs (AMD EPYC).", "Our DFT code, r²SCAN DFPT permittivity and Born charges with their ground state (2 atoms, 5×5×5 k-mesh): 16 s on 4 vCPUs (Intel Xeon Platinum 8488C).", "Our DFT code, r²SCAN DFPT Γ-point phonons with their ground state (2 atoms, 5×5×5 k-mesh): 31 s on 4 vCPUs (Intel Xeon Platinum 8259CL).", "pydefect, finite-size charge corrections, 37 runs: 3 to 4 s each on 4 vCPUs (AMD EPYC), summing to 1.9 min.", "Its runs, timed or not, include those on the perfect crystal, and the semilocal search for the defect's structures."]}}